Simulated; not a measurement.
{"formula": "C2H5AgN2O5", "space_group": "P2_1/c", "property": "spin–orbit splittings at the band edges", "method": {"name": "r²SCAN with spin–orbit coupling", "program": "dft", "known_error": "In our tests on 11 semiconductors with no atom heavier than tellurium, r²SCAN's split-off energies were typically 5% under the measured ones (in Carrier and Wei, arXiv:cond-mat/0403409), while its gaps are usually too narrow, and its spin splittings have had only one test against measurement (Sakano et al., arXiv:1205.3005)."}, "notes": ["The bands, and so the gap, were made self-consistent with spin–orbit coupling, with no atom moved.", "The crystal has an inversion, which with time reversal keeps every level twofold, so no band's spins are split.", "Coordinates of k are in the reciprocal axes of the conventional cell.", "The remaining notes are on the crystal's structure and ground state.", "r²SCAN+rVV10 puts Cu's and Ag's filled d levels too high, so such a compound's gap is typically 0.8 to 1.5 eV too narrow, and can close."], "values": {"r²SCAN_gap_without_the_coupling_eV": 2.88, "r²SCAN_gap_with_the_coupling_eV": 2.86, "valence_top_at": "zone-boundary point k = (0.5, 0.5, −0.5)", "conduction_bottom_at": "Γ", "valence_spin_splitting_meV": 0, "valence_spin_splitting_coefficient_α_eV_Å": 0, "conduction_spin_splitting_meV": 0, "conduction_spin_splitting_coefficient_α_eV_Å": 0}, "structure": {"cell": {"a": 5.503, "b": 19.049, "c": 5.261, "beta": 100.06}, "sites": [["Ag", "4e", 0.1722, 0.0168, 0.3527], ["C", "4e", 0.3403, 0.5729, 0.3658], ["C", "4e", 0.4668, 0.1142, 0.9558], ["O", "4e", 0.0244, 0.1389, 0.581], ["O", "4e", 0.1331, 0.5642, 0.4298], ["O", "4e", 0.1932, 0.7083, 0.1964], ["O", "4e", 0.208, 0.211, 0.358], ["O", "4e", 0.4093, 0.547, 0.1686], ["N", "4e", 0.0131, 0.1867, 0.4139], ["N", "4e", 0.4249, 0.6594, 0.7233], ["H", "4e", 0.339, 0.7025, 0.6302], ["H", "4e", 0.2888, 0.6347, 0.8031], ["H", "4e", 0.3406, 0.0772, 0.8421], ["H", "4e", 0.3593, 0.1467, 0.0657], ["H", "4e", 0.4401, 0.1771, 0.6273]], "relaxed_in": "r²SCAN+rVV10", "starting_structure": "a measured one from the Crystallography Open Database"}, "ground_state": {"method": "r²SCAN+rVV10", "program": "dft", "energy_above_hull_meV_per_atom": 376, "magnetic_order": "none"}, "notes_on_the_results": {"notes": ["Without the coupling, neither edge is a threefold level that lies clear of the other bands, so no split-off energy is given.", "The remaining notes are on the crystal's structure and ground state.", "Its volume ends 6% smaller than in the measured structure from which it began. The calculation leaves out thermal and zero-point expansion."]}, "run_times": {"this_property": ["r²SCAN single point, 2 runs (60 atoms): 10 s (20 k-points) and 22 s (70 k-points) on 16 vCPUs (AMD EPYC).", "r²SCAN single point with band energies, 3 runs (60 atoms, 20 k-points): from 15 s (bands at 17 k-points) to 23 s (bands at 57 k-points) on 16 vCPUs (AMD EPYC), summing to 55 s.", "r²SCAN+SOC single point with band energies (60 atoms, 20 k-points, with a search for the band edges over many further k-points): 32 s on 16 vCPUs (AMD EPYC).", "Together these used 32 vCPU-minutes."]}}